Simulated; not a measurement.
{"formula": "Zr2Ti4Co3C3", "space_group": "C2/c", "property": "plasma frequency and Fermi velocity", "method": {"name": "r²SCAN", "program": "The DFT code and BoltzTraP2 26.3.1", "known_error": "In our tests on 28 metals, its plasma frequencies missed the measured ones by 13% in the median and were mostly too high, most of all in the magnets Fe and FeSn, at 1.7 and 2.6 times the measured."}, "notes": ["BoltzTraP2 interpolated the bands from 3588 irreducible k-points. The sums over the Fermi surface are at 300 K, without spin–orbit coupling. The plasma frequency is Drude's, unscreened. All electrons are taken to have one mean free path λ, which isn't calculated. Correlations that make electrons heavier are left out.", "These are the figures of the magnetic order that is given, and can change much with that order.", "The remaining notes are on the crystal's structure and ground state.", "r²SCAN puts the magnetic metals Cr, Fe and Co too low in energy beside many of their compounds, so one that has been made can seem unstable, most of all where that element is among its competing phases.", "r²SCAN can give a metal moments that are too large, or that the real one lacks, and can choose the wrong order."], "values": {"plasma_frequency_eV": 1.46, "rms_fermi_velocity_1e5_m_per_s": 1.37, "resistivity_times_mean_free_path_1e-16_ohm_m2": 37.1, "lowest_plasma_frequency_eV": 0.67, "highest_plasma_frequency_eV": 1.72, "resistivity_times_mean_free_path_along_best_axis_1e-16_ohm_m2": 27.6, "resistivity_times_mean_free_path_along_worst_axis_1e-16_ohm_m2": 109}, "structure": {"cell": {"a": 9.264, "b": 5.344, "c": 13.083, "beta": 103.9}, "sites": [["Zr", "8f", 0.0435, 0.0824, 0.886], ["Ti", "8f", 0.1135, 0.4132, 0.0894], ["Ti", "8f", 0.2215, 0.4183, 0.4106], ["Co", "4e", 0, 0.4172, 0.25], ["Co", "8f", 0.2501, 0.3341, 0.7502], ["C", "4c", 0.25, 0.25, 0], ["C", "8f", 0.0841, 0.2523, 0.4999]], "relaxed_in": "r²SCAN", "starting_structure": "a calculated one from the Open Quantum Materials Database"}, "ground_state": {"method": "r²SCAN", "program": "dft", "energy_above_hull_meV_per_atom": 120, "magnetic_order": "antiferromagnetic"}, "notes_on_the_results": {"notes": ["The plasma frequency is 1.72 eV along a, 1.71 along b and 0.67 normal to the ab plane, with a root mean square of 1.46. On their own k-mesh, these sums have 0.56 states per eV and atom at the Fermi level.", "The resistivity times λ is 27.6 × 10⁻¹⁶ Ω m² at 2° from a, 28.1 along b and 109 at 2° from the normal to the ab plane, with a harmonic mean of 37.1."]}, "run_times": {"this_property": ["r²SCAN single point with band energies, 23 runs (24 atoms, 288 k-points, spin-polarised): from 2.5 min (bands at 199 k-points) to 8.4 min (bands at 339 k-points) on 16 vCPUs, summing to 2.2 h.", "BoltzTraP2, band interpolation and Boltzmann transport, 4 runs (24 atoms): from 6 s (22 bands, 199 irreducible k-points) to 18 s (24 bands, 1,357 irreducible k-points) on 4 vCPUs (AMD EPYC), summing to 40 s.", "BoltzTraP2, band interpolation and Boltzmann transport (24 atoms, 24 bands, 3,588 irreducible k-points): 52 s on 32 vCPUs (AMD EPYC).", "Together these used 35 vCPU-hours."]}}